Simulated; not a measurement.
{"formula": "Mg2ScNbN4", "space_group": "P2/m", "property": "Seebeck coefficient against doping and temperature", "of": {"carriers": "holes"}, "method": {"name": "Boltzmann equation at a constant relaxation time, on HSE06's bands with spin–orbit coupling, as our own script fitted them to its levels and r²SCAN's", "program": "The DFT code and BoltzTraP2 26.3.1", "known_error": "In our tests on 16 doped crystals with gaps under 1 eV in r²SCAN, it missed 66 measured coefficients by 20 μV/K in the median, and nine in ten by under 70."}, "notes": ["BoltzTraP2 interpolated the bands from 400 k-points that symmetry leaves distinct, and misses further points near the edges by about 3 meV.", "Each mass is that of one parabolic band with as many holes and the same conductivity or Seebeck coefficient.", "The values without an axis are for grains of all orientations side by side. In so low a symmetry the axes are the conductivity's principal ones, which are found anew at each doping and temperature.", "While one sign of carrier conducts, the coefficient depends on how the relaxation time changes with energy, and not on its length. The second set of values has scattering in proportion to the density of states, which in doped crystals missed measurements by more, nearly always falling short, and sometimes had the wrong sign.", "Doping only moves the Fermi level in the static crystal's bands, which is crude at 10²¹ per cm³. Phonon drag and polarons are left out, and whether the crystal can be so doped or so heated isn't calculated."], "caution": "Some of these results are doubtful; see the notes after them.", "structure": {"cell": {"a": 5.357, "b": 3.126, "c": 5.408, "beta": 109.3}, "sites": [["Mg", "1a", 0, 0, 0], ["Mg", "1f", 0, 0.5, 0.5], ["Sc", "1e", 0.5, 0.5, 0], ["Nb", "1g", 0.5, 0, 0.5], ["N", "2m", 0.2645, 0, 0.7416], ["N", "2n", 0.2653, 0.5, 0.265]], "relaxed_in": "r²SCAN", "starting_structure": "a calculated one from the Alexandria database"}, "values": {"net_doping_per_cm3": [1e+18, 1e+19, 1e+20, 1e+21], "seebeck_coefficient_microvolt_per_K": {"300 K": [480, 290, 147, 72], "600 K": [641, 444, 264, 123], "900 K": [694, 524, 332, 162]}, "seebeck_coefficient_with_scattering_by_density_of_states_microvolt_per_K": {"300 K": [386, 196, 51, 43], "600 K": [512, 316, 140, 65], "900 K": [482, 400, 215, 93]}, "seebeck_coefficient_by_axis_microvolt_per_K": {"best conducting": {"300 K": [458, 267, 120, 72], "600 K": [609, 413, 237, 124], "900 K": [666, 506, 317, 164]}, "second": {"300 K": [497, 306, 148, 71], "600 K": [640, 443, 259, 122], "900 K": [708, 523, 331, 162]}, "third": {"300 K": [547, 361, 239, 74], "600 K": [715, 517, 322, 124], "900 K": [717, 554, 356, 157]}}, "conductivity_over_relaxation_time_1e18_per_ohm_m_s": {"300 K": [0.048, 0.47, 4.2, 30], "600 K": [0.037, 0.37, 3.5, 30], "900 K": [0.033, 0.32, 3.2, 29]}, "conductivity_over_relaxation_time_by_axis_1e18_per_ohm_m_s": {"best conducting": {"300 K": [0.08, 0.77, 5.8, 32], "600 K": [0.049, 0.48, 4.3, 32], "900 K": [0.038, 0.37, 3.6, 32]}, "second": {"300 K": [0.051, 0.51, 5.0, 29], "600 K": [0.042, 0.42, 4.0, 30], "900 K": [0.037, 0.36, 3.5, 30]}, "third": {"300 K": [0.013, 0.14, 1.6, 28], "600 K": [0.021, 0.21, 2.3, 26], "900 K": [0.024, 0.23, 2.4, 24]}}, "undoped_seebeck_coefficient_microvolt_per_K": {"600 K": -291, "900 K": -207}, "undoped_seebeck_coefficient_with_scattering_by_density_of_states_microvolt_per_K": {"600 K": -751, "900 K": -556}, "undoped_seebeck_coefficient_by_axis_microvolt_per_K": {"best conducting": {"600 K": -382, "900 K": -324}, "second": {"600 K": -458, "900 K": -310}, "third": {"600 K": 332, "900 K": 362}}, "undoped_conductivity_over_relaxation_time_1e18_per_ohm_m_s": {"600 K": 0.00013, "900 K": 0.0089}, "undoped_conductivity_over_relaxation_time_by_axis_1e18_per_ohm_m_s": {"best conducting": {"600 K": 0.00019, "900 K": 0.013}, "second": {"600 K": 0.00013, "900 K": 0.0095}, "third": {"600 K": 6.3e-05, "900 K": 0.0043}}, "undoped_carriers_of_each_sign_per_cm3": {"600 K": 1200000000000000.0, "900 K": 8.9e+16}, "fermi_level_below_the_valence_band_top_eV": {"300 K": [-0.07, -0.01, 0.08, 0.21], "600 K": [-0.23, -0.11, 0.02, 0.2], "900 K": [-0.42, -0.24, -0.05, 0.17]}, "conductivity_mass_in_electron_masses": {"300 K": [0.59, 0.6, 0.68, 0.94], "600 K": [0.76, 0.76, 0.8, 0.95], "900 K": [0.87, 0.87, 0.89, 0.99]}, "seebeck_mass_in_electron_masses": {"300 K": [0.9, 0.94, 1.3, 2.5], "600 K": [1.6, 1.6, 1.8, 2.3], "900 K": [2.0, 2.0, 2.0, 2.3]}, "highest_power_factor_over_relaxation_time_1e10_W_per_m_K2_s": {"300 K": 16, "600 K": 45, "900 K": 75}, "doping_at_that_power_factor_per_cm3": {"300 K": 8e+20, "600 K": 1e+21, "900 K": 1e+21}, "seebeck_coefficient_at_that_power_factor_microvolt_per_K": {"300 K": 82, "600 K": 123, "900 K": 162}, "with_a_coefficient_of_at_least_100_microvolt_per_K": {"highest_power_factor_over_relaxation_time_1e10_W_per_m_K2_s": {"300 K": 15}, "doping_at_that_power_factor_per_cm3": {"300 K": 4e+20}, "seebeck_coefficient_at_that_power_factor_microvolt_per_K": {"300 K": 101}}, "gap_of_these_bands_eV": 1.08}, "ground_state": {"method": "r²SCAN", "program": "dft", "energy_above_hull_meV_per_atom": 33, "magnetic_order": "none"}, "notes_on_the_results": {"notes": ["The bands are r²SCAN's, corrected by a fit to HSE06's own levels at 69 k-points. Near the edges the fit misses a point that is left out of it by about 3 meV, on average.", "The bands have a gap of 1.08 eV, against a gap of 0.53 eV in r²SCAN with spin–orbit coupling.", "Within 0.3 eV of their top, the valence bands have maxima at Γ (one valley) and at Γ (one valley, 0.06 eV lower).", "The undoped crystal's own electrons and holes change the coefficient by 10 μV/K or more up to 10¹⁸ per cm³ at 900 K, and the second set's often at heavier doping and lower temperature too. Those values hang on the gap, and on giving electrons and holes the same relaxation time.", "The undoped values hang on the gap, and the coefficient above all on the assumption that electrons and holes have the same relaxation time. At 600 and 900 K they hold only for a perfect crystal, since a real one's defects can outnumber so few carriers. At 600 K the coefficient can be tens of μV/K off, since the sums count no state over 18 kT from the Fermi level. At 300 K the gap is too wide for the sums to give them.", "The highest power factor is sought among the dopings of 10¹⁷ to 10²¹ per cm³ that give the coefficient the carriers' own sign, and leave the Fermi level within 0.5 eV of the gap. At 600 and 900 K it is still rising at one of those limits. At 300 K its coefficient is under 100 μV/K in size, so the carriers' own conduction of heat would leave a poor thermoelectric.", "The remaining notes are on the crystal's structure and ground state.", "At its size, the gap in r²SCAN is typically 20 to 40% too narrow, by our tests, and can be under half the real one."]}, "run_times": {"this_property": ["r²SCAN+SOC single point with band energies, 5 runs (8 atoms, 224 k-points): from 12 s (bands at 28 k-points) to 16 s (bands at 21 k-points) on 16 vCPUs (Intel Xeon), summing to 75 s.", "Gaussian-process model of a hybrid's correction to the bands, 3 runs: 2 s each on 4 vCPUs (AMD EPYC), summing to 6 s.", "HSE06+SOC single point with band energies, 2 runs (8 atoms, 80 k-points, light settings): 68 s (bands at 23 k-points) and 81 s (bands at 18 k-points) on 16 vCPUs (Intel Xeon).", "BoltzTraP2, band interpolation and Boltzmann transport (8 atoms, 5 bands, 400 irreducible k-points): 10 s on 4 vCPUs (AMD EPYC).", "BoltzTraP2, band interpolation and search for valleys (8 atoms, 5 bands, 400 irreducible k-points): 8 s on 4 vCPUs (AMD EPYC).", "Together these used 61 vCPU-minutes."]}}